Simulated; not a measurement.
{"material": "amorphous SiO₂/largely crystalline HfO₂ with an oxide layer of 50% Al and 50% Tm", "family": "dipole layers between amorphous silica and largely crystalline hafnia", "design": {"dopant": "Tm", "codopant": "Al", "share": 50}, "added_cations_1e14_per_cm2": {"Al": 3.63, "Tm": 3.63}, "method": "Learned potentials made this structure. NEP89 quenched the two films, and PET-MAD relaxed them, and then, with every mass set to 25 u, melted the middle of the stack at 5000 K, held it at 3200 K for 4.5 ps, cooled it to 1400 K in 9 ps and then to 100 K, and relaxed it. r²SCAN in our DFT code at 500 eV (PAW, Γ point, dipole correction) then relaxed it for up to 12 steps, towards 0.12 eV/Å. Atoms tagged 0 stayed where the potentials put them, and those tagged 2 moved as one body. The undoped stacks' and crystalline oxides' values were calculated beforehand in our DFT code, with the same PAW files. A threshold shift is the vacuum step of a blank, which is the same stack with a layer of HfO₂, less this stack's. The learned potential is poor for open 4f shells, so it melted Lu in place of Tm, and only the DFT relaxation tells the two apart. There Tm is trivalent, with its 4f electrons held in the core, so their levels are left out of the gap.", "check_against_measurements": "This method missed its check: for six elements, differences between mean shifts were 0.32 V off, where 0.25 was allowed and predicting no change gives 0.44. That supports a large change's direction, and not its size. The other quantities are unchecked. Measured with Al alone, in other stacks: +40 mV for each 10¹⁴/cm² (Suarez-Segovia et al., IEEE Electron Device Letters), and +0.12 V for 0.56 nm of its oxide (Zheng et al., IEEE Transactions on Electron Devices, 2022). No measured shift was compared for Tm.", "limits": "There is no silicon channel, gate metal or fixed charge, and the layer was put at the interface by hand. The potentials have no explicit long-range electrostatics. PET-MAD's energies favour large dipoles more than r²SCAN's do, so it probably exaggerates differences between layers. The slab's free faces can set its gap. The melt's height is fixed by an assumed volume for each oxide, which the added thickness mostly repeats.", "note": "This is one small glass. Its step scatters from glass to glass by 0.6 to 1.2 V, depending on the layer, so only the mean of many is a prediction. A state's shares are as our DFT code divides it among the atoms, and another division would give other shares.", "caution": "Some of these results are doubtful; see the notes after them.", "zero_of_the_shifts": "The blank only adds HfO₂ to HfO₂, which should shift nothing, yet its vacuum step lies 0.26 ± 0.05 V from that of the stack with no layer, for an unknown cause. So the zero of these shifts is unsure by about that much, and those from the blank were mostly more negative than the measured ones. This layer's mean shift is negative from the blank and positive from the stack with no layer, so the calculation doesn't show which way it moves a threshold.", "threshold_shift_of_all_cells_V": {"mean": -0.088, "standard_error": 0.086, "cells": 127, "mean_from_the_stack_with_no_layer": 0.173}, "r2SCAN": {"vacuum_step_hafnia_less_silica_eV": -2.326, "slab_gap_eV": 3.961, "highest_filled_state_shares": {"O": 0.95, "Si": 0.03, "Hf": 0.0, "Al": 0.01, "Tm": 0.0}, "lowest_empty_state_shares": {"O": 0.41, "Si": 0.0, "Hf": 0.59, "Al": 0.0, "Tm": 0.0}, "threshold_shift_V": 0.681, "largest_force_left_eV_per_angstrom": 0.874, "dopants": {"Al": {"effective_coordination_number": 4.14, "oxygen_bond_angstrom": 1.8, "share_of_its_oxygens_on_Si": 0.79, "share_of_its_oxygens_on_Hf": 0.07}, "Tm": {"effective_coordination_number": 4.68, "oxygen_bond_angstrom": 2.192, "share_of_its_oxygens_on_Si": 0.53, "share_of_its_oxygens_on_Hf": 0.4}}, "Si_O_Si_bridges": 37, "oxygens_on_one_Si": 22, "O_O_bonds": 0}, "structure_from_the_learned_potentials": {"cell_angstrom": [10.5, 10.5, 29.0], "elements": "O Si Si O O Si Si O O Si O O Si O O O O O Si O O O O O O O O O Si O O Si O O O Si Si O O O Si O O O Si O O Si O O Si Si Si O Si O O O O Si O O Si Si Si O Si Si O O O O O O Hf O Hf Hf O O O O Hf Hf O Hf O O O O O O Hf Hf O O Hf Hf O O Hf O O Hf Hf O O O O Hf Hf O O Hf O O Hf O O O O O Hf O O Hf O Hf O Hf O O O O Hf O O O Hf O O O O Hf O O O Al Tm Tm O O O Tm O O O Al O Al Al Tm O O", "tags": "01110100000101101000111101010101000000001111011110100011100101011101100111221122212122111222121122112212222111121121112212121211122222121122112111111111111111111111", "positions_angstrom": [[0.079, 10.281, 7.831], [2.676, 1.972, 15.081], [5.043, 4.642, 10.828], [0.906, 3.615, 9.982], [1.404, 2.57, 7.627], [7.083, 2.953, 9.251], [5.028, 10.358, 7.195], [2.867, 2.865, 5.517], [10.083, 4.404, 7.851], [9.795, 4.608, 6.239], [2.537, 8.238, 8.599], [8.544, 3.23, 9.797], [1.362, 2.436, 6.006], [8.83, 9.304, 12.004], [3.727, 1.786, 13.78], [9.0, 10.304, 5.672], [7.608, 7.221, 11.101], [5.268, 10.115, 8.774], [1.043, 3.939, 8.427], [8.203, 4.44, 5.888], [8.53, 9.181, 9.388], [5.704, 5.61, 11.925], [8.513, 1.419, 13.452], [0.743, 9.045, 10.318], [4.459, 1.349, 6.892], [0.442, 7.078, 12.965], [0.972, 0.906, 5.615], [4.504, 0.795, 11.291], [0.024, 10.211, 6.193], [10.366, 2.755, 12.206], [4.045, 9.175, 6.662], [3.824, 1.967, 12.16], [6.815, 3.069, 7.671], [0.403, 8.743, 5.672], [2.076, 5.134, 8.032], [9.358, 0.05, 8.883], [3.682, 5.298, 8.254], [0.218, 3.483, 5.479], [10.279, 6.094, 5.789], [7.656, 1.917, 5.552], [4.402, 5.847, 16.814], [1.492, 4.786, 12.17], [1.861, 9.695, 18.095], [2.329, 2.166, 11.611], [0.621, 7.326, 6.412], [3.899, 5.278, 9.882], [6.493, 1.602, 9.908], [5.654, 0.275, 10.222], [6.45, 9.622, 11.003], [2.228, 7.192, 6.202], [0.186, 7.106, 14.586], [4.264, 2.882, 6.363], [7.805, 0.562, 6.417], [8.265, 0.832, 7.962], [7.776, 2.801, 13.926], [4.522, 3.458, 11.91], [6.172, 4.151, 9.844], [6.435, 10.212, 6.413], [4.238, 3.925, 7.62], [0.449, 6.006, 11.762], [4.31, 6.599, 7.5], [0.97, 6.555, 10.337], [3.308, 7.849, 7.21], [1.24, 3.319, 11.526], [1.09, 7.859, 9.319], [9.832, 0.776, 10.222], [7.058, 3.302, 6.1], [7.836, 8.766, 10.818], [4.84, 1.894, 17.938], [5.545, 3.432, 5.483], [0.199, 7.421, 7.997], [6.3, 2.867, 14.522], [7.148, 5.913, 13.962], [2.177, 1.806, 18.506], [4.341, 3.861, 21.996], [0.459, 3.864, 23.47], [5.854, 8.787, 19.2], [3.359, 3.517, 18.06], [5.756, 5.616, 21.513], [3.227, 5.61, 21.708], [2.901, 0.359, 23.518], [9.41, 5.343, 11.687], [7.004, 2.11, 23.096], [1.254, 5.854, 19.506], [8.478, 5.611, 21.708], [7.005, 9.109, 23.096], [9.984, 9.317, 17.544], [2.766, 0.526, 15.939], [1.218, 2.348, 14.547], [8.15, 7.359, 23.52], [5.71, 3.864, 23.468], [5.754, 2.114, 21.51], [3.507, 0.322, 18.291], [1.756, 9.108, 23.097], [0.034, 5.468, 18.01], [7.157, 6.976, 19.371], [1.755, 5.61, 23.098], [4.342, 7.361, 21.997], [4.398, 5.854, 15.235], [3.116, 3.149, 16.09], [1.755, 2.11, 23.096], [0.46, 0.363, 23.469], [7.696, 0.81, 15.94], [9.592, 3.861, 21.996], [9.592, 7.362, 21.996], [0.459, 7.365, 23.472], [0.505, 2.114, 21.512], [7.693, 1.454, 18.906], [1.892, 7.656, 19.59], [8.655, 5.592, 19.039], [5.563, 5.664, 19.286], [3.228, 9.11, 21.708], [1.877, 3.947, 19.482], [9.847, 4.312, 16.359], [8.151, 0.359, 23.518], [4.701, 0.15, 19.894], [0.425, 8.973, 19.356], [8.254, 5.388, 17.019], [2.9, 7.357, 23.52], [3.227, 2.112, 21.707], [4.587, 7.338, 19.908], [8.477, 9.111, 21.708], [1.08, 9.749, 16.195], [2.901, 3.86, 23.521], [4.526, 3.865, 19.874], [9.591, 0.361, 21.995], [5.153, 4.512, 17.486], [6.16, 2.423, 19.44], [9.234, 7.815, 14.892], [4.34, 0.361, 21.995], [5.709, 0.365, 23.469], [0.506, 5.615, 21.513], [8.477, 2.112, 21.706], [5.709, 7.364, 23.471], [0.425, 2.397, 19.36], [0.506, 9.114, 21.512], [7.093, 4.249, 19.409], [7.215, 9.559, 17.894], [7.006, 5.61, 23.097], [5.756, 9.114, 21.513], [9.831, 7.197, 19.839], [5.518, 6.909, 17.397], [8.151, 3.86, 23.52], [8.8, 0.548, 17.496], [10.135, 0.377, 15.462], [6.736, 8.915, 14.916], [0.224, 5.611, 15.182], [10.372, 10.072, 11.41], [8.573, 9.82, 14.144], [5.367, 4.618, 13.868], [8.94, 3.397, 14.889], [7.667, 3.728, 12.515], [0.343, 0.064, 12.994], [7.317, 7.017, 15.7], [1.307, 8.071, 15.263], [4.649, 9.348, 17.632], [9.984, 2.477, 17.553], [7.54, 5.883, 12.217], [10.173, 0.438, 19.735], [9.018, 3.579, 11.389], [10.365, 1.555, 13.765], [5.975, 10.275, 16.221], [3.043, 5.649, 17.766], [9.704, 3.977, 19.939]]}, "structure_after_r2SCAN": {"cell_angstrom": [10.5, 10.5, 29.0], "elements": "O Si Si O O Si Si O O Si O O Si O O O O O Si O O O O O O O O O Si O O Si O O O Si Si O O O Si O O O Si O O Si O O Si Si Si O Si O O O O Si O O Si Si Si O Si Si O O O O O O Hf O Hf Hf O O O O Hf Hf O Hf O O O O O O Hf Hf O O Hf Hf O O Hf O O Hf Hf O O O O Hf Hf O O Hf O O Hf O O O O O Hf O O Hf O Hf O Hf O O O O Hf O O O Hf O O O O Hf O O O Al Tm Tm O O O Tm O O O Al O Al Al Tm O O", "tags": "01110100000101101000111101010101000000001111011110100011100101011101100111221122212122111222121122112212222111121121112212121211122222121122112111111111111111111111", "positions_angstrom": [[0.079, 10.281, 7.831], [3.017, 2.308, 14.793], [5.143, 4.729, 10.796], [0.896, 3.686, 9.996], [1.404, 2.57, 7.627], [7.128, 3.03, 9.242], [5.028, 10.358, 7.195], [2.867, 2.865, 5.517], [10.083, 4.404, 7.851], [9.795, 4.608, 6.239], [2.537, 8.238, 8.599], [8.611, 3.238, 9.751], [1.362, 2.436, 6.006], [8.987, 9.342, 11.941], [4.048, 1.828, 13.56], [9.0, 10.304, 5.672], [7.643, 7.26, 11.157], [5.268, 10.115, 8.774], [1.043, 3.939, 8.427], [8.203, 4.44, 5.888], [8.568, 9.162, 9.366], [5.686, 5.644, 12.011], [8.607, 1.595, 13.291], [0.77, 9.068, 10.29], [4.459, 1.349, 6.892], [0.689, 7.309, 12.777], [0.972, 0.906, 5.615], [4.517, 0.737, 11.17], [0.024, 10.211, 6.193], [10.486, 2.92, 12.182], [4.045, 9.175, 6.662], [3.955, 2.011, 11.936], [6.815, 3.069, 7.671], [0.403, 8.743, 5.672], [2.076, 5.134, 8.032], [9.358, 0.05, 8.883], [3.682, 5.298, 8.254], [0.218, 3.483, 5.479], [10.279, 6.094, 5.789], [7.656, 1.917, 5.552], [4.652, 6.525, 16.548], [1.708, 4.896, 12.133], [2.414, 10.089, 17.765], [2.428, 2.246, 11.519], [0.621, 7.326, 6.412], [3.96, 5.308, 9.869], [6.478, 1.702, 9.901], [5.739, 0.3, 10.16], [6.583, 9.715, 10.991], [2.228, 7.192, 6.202], [0.447, 7.378, 14.386], [4.264, 2.882, 6.363], [7.805, 0.562, 6.417], [8.265, 0.832, 7.962], [7.956, 3.007, 13.77], [4.669, 3.455, 11.737], [6.328, 4.326, 9.828], [6.435, 10.212, 6.413], [4.238, 3.925, 7.62], [0.647, 6.112, 11.696], [4.31, 6.599, 7.5], [1.156, 6.576, 10.257], [3.308, 7.849, 7.21], [1.373, 3.439, 11.514], [1.11, 7.887, 9.287], [9.856, 0.818, 10.186], [7.058, 3.302, 6.1], [7.924, 8.79, 10.823], [5.235, 2.494, 17.584], [5.545, 3.432, 5.483], [0.199, 7.421, 7.997], [6.477, 2.916, 14.394], [7.222, 5.96, 13.989], [2.6, 2.295, 17.972], [4.856, 4.325, 21.63], [0.974, 4.328, 23.105], [6.298, 9.267, 18.752], [3.789, 4.011, 17.692], [6.271, 6.08, 21.148], [3.742, 6.075, 21.342], [3.416, 0.824, 23.153], [9.635, 5.469, 11.616], [7.519, 2.574, 22.731], [1.656, 6.267, 19.096], [8.993, 6.076, 21.343], [7.52, 9.574, 22.731], [10.513, 9.64, 17.254], [3.195, 0.936, 15.706], [1.541, 2.588, 14.289], [8.665, 7.824, 23.155], [6.225, 4.328, 23.103], [6.268, 2.578, 21.145], [3.992, 0.82, 17.857], [2.271, 9.573, 22.732], [0.387, 5.887, 17.621], [7.587, 7.366, 19.025], [2.27, 6.074, 22.733], [4.857, 7.826, 21.632], [4.608, 6.556, 14.972], [3.682, 3.619, 15.511], [2.27, 2.574, 22.731], [0.974, 0.828, 23.104], [7.871, 1.027, 15.836], [10.107, 4.325, 21.631], [10.106, 7.827, 21.631], [0.974, 7.83, 23.107], [1.02, 2.579, 21.147], [8.101, 1.844, 18.643], [2.361, 8.04, 19.268], [9.079, 6.036, 18.724], [6.012, 6.135, 18.958], [3.743, 9.574, 21.343], [2.327, 4.37, 19.115], [10.053, 4.691, 16.073], [8.666, 0.824, 23.153], [5.142, 0.628, 19.495], [0.951, 9.384, 19.04], [8.535, 5.822, 16.738], [3.415, 7.822, 23.155], [3.742, 2.577, 21.342], [5.05, 7.806, 19.578], [8.992, 9.576, 21.343], [1.447, 10.14, 15.922], [3.416, 4.324, 23.156], [4.952, 4.344, 19.472], [10.106, 0.826, 21.63], [5.495, 5.156, 17.036], [6.591, 2.855, 19.086], [9.459, 8.006, 14.708], [4.855, 0.826, 21.63], [6.224, 0.829, 23.104], [1.021, 6.08, 21.148], [8.992, 2.576, 21.341], [6.224, 7.828, 23.106], [0.866, 2.831, 18.959], [1.02, 9.578, 21.147], [7.519, 4.661, 19.046], [7.958, 9.748, 17.919], [7.521, 6.074, 22.732], [6.271, 9.578, 21.148], [10.305, 7.638, 19.481], [5.769, 7.578, 17.157], [8.666, 4.324, 23.155], [9.108, 0.772, 17.286], [10.401, 0.767, 15.328], [6.934, 9.338, 14.567], [0.585, 5.864, 14.906], [10.49, 10.172, 11.35], [8.888, 10.024, 13.978], [5.351, 4.763, 14.022], [9.192, 3.578, 14.663], [7.827, 3.955, 12.382], [0.433, 0.268, 12.919], [7.435, 7.434, 15.462], [1.52, 8.434, 15.014], [5.384, 10.154, 17.069], [10.386, 2.97, 17.229], [7.536, 5.907, 12.238], [10.656, 0.881, 19.367], [9.204, 3.76, 11.244], [10.525, 1.823, 13.718], [6.03, 11.108, 15.239], [3.322, 6.147, 17.444], [10.199, 4.443, 19.588]]}, "notes_on_the_results": {"known_limit": "Where our DFT code holds a lanthanide's 4f shell in the core, it uses pslibrary's PAW files with an added f projector. That projector was set by agreement with VASP, so a repeat in VASP isn't wholly independent. "}, "run_times": ["melt and quench of 2 cells with the learned potential PET-MAD, 64 runs (164 atoms): 3,037 to 5,929 s each on 4 vCPUs (AMD EPYC, Intel Xeon).", "r²SCAN relaxation in our DFT code, 127 runs (164 atoms): 94 to 840 s each on 16 vCPUs (AMD EPYC, Intel Xeon).", "HSE06 single point in our DFT code, 4 runs (164 atoms): 530 to 1,198 s each on 16 vCPUs (AMD EPYC, Intel Xeon)."]}